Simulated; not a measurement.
{"formula": "Sc6GaSb2", "space_group": "P-62m", "property": "Bader charges", "method": {"name": "r²SCAN, with Bader's analysis of the density", "program": "our DFT code", "known_error": "In our tests on over 100 crystals, our DFT code's and VASP's mean charges of an element differed by 0.01 e in the median, and by about 0.3 e at most, in perchlorates, where our DFT code's match a calculation with all the electrons."}, "notes": ["A Bader charge is not an oxidation state: in a salt it's usually smaller, and in an alloy it also counts how the atoms share the space.", "Our own script averages the atoms' charges, and gives any maximum of the density on a bond between two like atoms of a non-metal or metalloid to those atoms.", "Electrons between the atoms, as in an electride, count as an atom's unless the density has a maximum there.", "The values leave out spin–orbit coupling.", "The remaining notes are on the crystal's structure and ground state.", "r²SCAN can give a metal moments that are too large, or that the real one lacks, and can choose the wrong order."], "structure": {"cell": {"a": 7.584, "c": 4.136}, "sites": [["Sc", "3f", 0.4038, 0, 0], ["Sc", "3g", 0.7598, 0, 0.5], ["Ga", "1a", 0, 0, 0], ["Sb", "2d", "1/3", "2/3", 0.5]], "relaxed_in": "r²SCAN", "starting_structure": "a calculated one from the Alexandria database"}, "values": {"mean_charges_e": {"Sc": 1.25, "Ga": -2.9, "Sb": -2.3}, "mean_basin_volumes_Å3": {"Sc": 14.6, "Ga": 36.3, "Sb": 41.1}}, "ground_state": {"method": "r²SCAN", "program": "our DFT code", "energy_above_hull_meV_per_atom": 0, "magnetic_order": "ferromagnetic"}, "run_times": {"this_property": ["Our DFT code, r²SCAN single point with Bader charges (9 atoms, 576 k-points, spin-polarised): 2.4 min on 4 vCPUs (AMD EPYC)."]}}